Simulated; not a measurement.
{"material": "amorphous Al₇₅Hf₂₅ oxide", "nominal_atomic_percent": {"Al": 28.57, "Hf": 9.52, "O": 61.9}, "how_its_cells_were_made": "The learned potential PET-MAD-S 1.6 cooled 6 melts of about 98 atoms (starting temperature 3600 to 4300 K) at 80 to 95 K/ps, with its pressure corrected to DFT's, to 45% of their starting temperature, and then to 300 K in a few ps. VASP, in r²SCAN+rVV10 without spin, then relaxed each glass's atoms and volume at 0 K. Springs kept the hot anions from pairing. So fast a quench leaves more disorder than a real glass has, and the composition may really crystallise or unmix.", "cell": "Number 3 of 6. One cell's values scatter about the glass's.", "atoms_in_the_cell": {"Al": 28, "Hf": 9, "O": 60}, "structure": {"method": "A learned potential's quench, last relaxed in r²SCAN+rVV10 by our DFT code.", "cubic_cell_side_angstrom": 10.342, "positions_angstrom": {"Al": [[8.09, 2.02, 6.18], [4.04, 5.72, 3.2], [1.4, 9.97, 3.07], [0.78, 1.96, 0.79], [0.28, 3.37, 3.1], [2.07, 4.69, 0.83], [7.76, 2.8, 0.74], [1.38, 8.9, 6.88], [2.43, 4.32, 5.46], [10.24, 6.79, 10.18], [3.55, 8.6, 9.13], [8.77, 4.99, 4.74], [8.22, 8.3, 1.84], [3.64, 4.02, 9.05], [6.54, 7.19, 4.5], [2.49, 7.62, 1.53], [0.9, 4.62, 7.94], [0.57, 9.44, 10.26], [5.42, 7.48, 1.19], [5.57, 4.43, 0.97], [8.98, 5.13, 1.37], [3.34, 0.85, 9.6], [5.8, 1.75, 9.44], [8.37, 4.47, 8.55], [0.77, 1.43, 8.29], [8.4, 10.15, 9.65], [9.47, 0.54, 2.36], [5.75, 6.18, 8.75]], "Hf": [[6.57, 3.59, 3.69], [3.55, 6.77, 6.66], [6.1, 9.52, 7.22], [4.65, 1.87, 6.56], [8.9, 7.31, 7.4], [6.12, 0.35, 1.84], [3.81, 9.23, 4.48], [8.63, 9.49, 4.92], [1.05, 1.7, 5.43]], "O": [[10.13, 9.46, 3.45], [6.22, 1.23, 7.79], [1.8, 1.9, 9.7], [10.06, 8.15, 9.01], [4.45, 10.03, 8.61], [4.94, 4.34, 2.71], [7.32, 1.07, 10.27], [9.58, 1.01, 5.92], [7.62, 9.12, 8.48], [1.47, 3.26, 1.77], [3.85, 4.21, 0.43], [5.7, 2.79, 5.26], [9.89, 5.63, 8.53], [4.09, 2.36, 8.59], [4.94, 10.16, 3.2], [4.71, 1.04, 0.42], [8.76, 4.01, 10.19], [10.01, 0.49, 9.28], [1.07, 3.7, 4.63], [3.88, 7.93, 0.44], [7.88, 0.1, 3.0], [2.71, 5.95, 2.06], [9.37, 5.95, 6.02], [1.56, 0.35, 7.12], [9.13, 9.54, 0.87], [7.42, 8.07, 6.03], [6.6, 8.75, 1.15], [5.01, 7.75, 5.39], [7.32, 4.47, 1.78], [8.14, 3.13, 7.52], [7.38, 5.95, 8.21], [6.68, 2.22, 2.2], [2.94, 2.73, 5.99], [2.27, 9.76, 9.73], [2.43, 8.17, 5.63], [3.58, 5.49, 4.86], [1.99, 4.59, 9.3], [9.53, 4.77, 3.09], [7.85, 7.95, 3.55], [8.73, 6.86, 0.93], [7.04, 5.49, 4.48], [4.49, 5.16, 8.0], [10.04, 8.67, 6.32], [4.99, 7.66, 8.1], [0.96, 0.32, 1.47], [0.4, 5.39, 0.79], [8.31, 3.23, 4.81], [7.24, 0.34, 5.8], [4.51, 0.02, 6.0], [5.17, 7.07, 2.91], [6.24, 3.34, 10.05], [2.58, 8.7, 2.86], [9.39, 2.08, 1.34], [2.38, 7.83, 8.01], [0.12, 1.65, 3.53], [2.24, 0.36, 4.43], [0.63, 2.93, 7.39], [1.98, 5.37, 6.77], [1.01, 7.9, 0.74], [5.77, 6.08, 0.19]]}}, "density": {"method": "The volume that VASP's r²SCAN+rVV10 gave after the learned potential's quench.", "known_error": "It was 4% from the measured density (root mean square) in 45 oxide glasses and dense films.", "g_per_cm3": 4.99}, "thermal_conductivity": {"method": "Calculated by the harmonic theory of Allen and Feldman, in r²SCAN+rVV10 without spin, by our plane-wave PAW DFT code. That relaxed the cell's atoms again at its volume, to 0.003 eV/Å, and found its force constants by perturbation theory, at 500 eV and Γ. They were interpolated to 4×4×4 wavevectors, with the long-ranged forces of the Born charges. A mode's diffusivity sums its couplings to the others by the heat flux, and we gave that sum's delta function a Gaussian's standard deviation of 1.5 meV, which is four spacings of the lower half of the modes. The modes have Bose–Einstein statistics, and the structure is frozen at every temperature. Anharmonicity, the long free paths of sound waves, any electrons' heat and a film's interfaces are left out.", "known_error": "It usually reads low, and it failed its check on films. For about 55 bulk oxide glasses at room temperature, it gave a median 0.8 of the measured value, and 0.65 to 1.1 for eight in ten. About a quarter of those were measured as diffusivities, which we multiplied by our own heat capacities. For 19 oxide and nitride films the median was 0.8 too, but that range was 0.5 to 1.6, and it predicted the changes between one laboratory's films no better than assuming none. In–Zn and In–Ga–Zn oxides read 0.45 to 0.75, and no oxide of Hf or Zr could be checked. Other temperatures are nearly unchecked, and the cold values can be much lower still, as Si₃N₄'s was at 100 K.", "at_300_k_w_per_m_k": 1.08, "along_x_y_and_z_at_300_k_w_per_m_k": [1.13, 1.06, 1.05], "by_temperature_w_per_m_k": {"100 K": 0.423, "150 K": 0.655, "200 K": 0.839, "250 K": 0.977, "300 K": 1.08, "400 K": 1.21, "500 K": 1.29, "600 K": 1.34}}, "dielectric_response": {"method": "Perturbation theory in r²SCAN+rVV10 by our DFT code, on a shifted 2×2×2 mesh, with the ions' part from the harmonic modes at Γ. One soft mode can dominate that part in a cell.", "known_error": "These weren't themselves checked against measurements. In 356 oxide cells both constants were a median 2% above those of a method in VASP, whose static constant erred by about 25% against measured oxides. That one was 1.6 to 1.8 times too high for five of nine films with much La or Zr, and only 0.4 to 0.6 of the four highest measured constants, those of Nb₂O₅, SrTa₂O₆, LaLuO₃ and a bismuth borate.", "electronic_dielectric_constant": 3.19, "static_dielectric_constant": 10.9, "mean_born_charges_e": {"Al": 2.84, "Hf": 4.66, "O": -2.03}}, "run_times": ["r²SCAN+rVV10 relaxation, perturbation theory with a field and Allen–Feldman sums in our DFT code (97 atoms): 698 s on 16 vCPUs (Intel Xeon)."]}